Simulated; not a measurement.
{"formula": "Ti5CoNi4", "space_group": "P4/mmm", "property": "magnetocrystalline anisotropy and orbital moments", "method": {"name": "r²SCAN with spin–orbit coupling, in the projected form, by second variation, summed by tetrahedra", "program": "dft", "known_error": "On 20 ferromagnetic metals in our tests, given their measured structures and orders, it had the measured easy direction for 16 and the anisotropy constant within a factor of two for 10, but another order can reverse its sign. r²SCAN has no unique form for spins that can tilt. On 60 random magnets with small cells, in the DFT code but with smearing, older PAW data and coarser k-meshes, the spin–orbit part in its multicollinear form, which we trust less, differed from the projected form's by a median of 21%, and had the other sign for 6. In the projected form, second variation came within 10% of self-consistent runs for 56 of the 58 of those that had both."}, "notes": ["The anisotropy is for 0 K, and includes the dipolar energy. We haven't tested the orbital moments against measurements.", "An element's sites are numbered as they come in the structure.", "The remaining notes are on the crystal's structure and ground state.", "r²SCAN puts the magnetic metals Cr, Fe and Co too low in energy beside many of their compounds, so one that has been made can seem unstable, most of all where that element is among its competing phases.", "r²SCAN can give a metal moments that are too large, or that the real one lacks, and can choose the wrong order."], "caution": "Some of these results are doubtful; see the notes after them.", "values": {"anisotropy_constant_MJ_per_m3": -0.0057, "anisotropy_energy_meV_per_magnetic_atom": -0.0048, "easy_plane_at_right_angles_to": "c", "direction_is_clear_of_the_k_point_error": false, "spin_magnetisation_T": 0.12, "orbital_moments_μB": {"spins along c": {"Ti2": -0.009, "Ti3": -0.005, "Co": 0.041, "Ni1": 0.008, "Ni2": 0.007}, "spins along a": {"Ti2": -0.005, "Ti3": -0.005, "Co": 0.042, "Ni1": 0.005, "Ni2": 0.002}}}, "structure": {"cell": {"a": 2.944, "c": 15.496}, "sites": [["Ti", "1a", 0, 0, 0], ["Ti", "2g", 0, 0, 0.2012], ["Ti", "2g", 0, 0, 0.4021], ["Co", "1d", 0.5, 0.5, 0.5], ["Ni", "2h", 0.5, 0.5, 0.0908], ["Ni", "2h", 0.5, 0.5, 0.3113]], "relaxed_in": "r²SCAN", "starting_structure": "a calculated one from the Alexandria database"}, "ground_state": {"method": "r²SCAN", "program": "dft", "energy_above_hull_meV_per_atom": 55, "magnetic_order": "ferrimagnetic", "kind_of_order_is_decided_in_this_method": false}, "notes_on_the_results": {"notes": ["Spin–orbit coupling is added to the collinear state by second variation. In r²SCAN the spin moments within atomic spheres are Ti1 0.07, Ti2 0.61, Ti3 0.14, Co −1.39, Ni1 0.15, Ni2 0.10 μB. The magnetic atoms are taken to be those of Co.", "The spins come out lying in the plane at right angles to c. Along c they cost 0.0048 meV per magnetic atom more, so K = −0.0057 MJ/m³, to within about 0.0075 from the k-points and how they are summed. K is too near its error, so which direction is easier isn't settled.", "In meV per magnetic atom, the energy along a less that along c is made of +0.0299 from spin–orbit coupling in second variation with smearing, +0.0025 from removing the smearing and −0.0372 from the dipolar fields between the atoms (without a sample's shape). Half the change in each element's spin–orbit energy is Ti +0.0375, Co −0.0105, Ni +0.0019. That splits what two elements cause together equally between them, and would add up to the first part if second order were exact.", "Orbital moments are means over a site's atoms, projected on orthogonalised (Löwdin) atomic orbitals, in second variation, and positive where parallel to the atom's spin.", "The anisotropy field 2|K|/M would be 0.124 T, but no field, magnetic hardness or energy product is given as a value, since K's sign isn't settled.", "The dipolar part is summed over the spin density of the run without spin–orbit coupling. It leaves out each atom's field on itself, taking an atom to be all the points that lie nearest to it. With touching spheres as the atoms, it would be −0.0376 meV per magnetic atom, in place of −0.0372.", "In its projected form, r²SCAN sees the spin density only along the direction that is being tested, so a tilt of the spins away from that direction has no exchange field.", "The finest k-mesh has 4,056 points. The directions' energies are summed on it by tetrahedra, which have no smearing but converge more slowly with the k-mesh. The density, the spin and orbital moments and the elements' shares have a Gaussian smearing of 0.1 eV. The PAW data and the cutoff, of 561 eV, are the defaults of the DFT code.", "The remaining notes are on the crystal's structure and ground state.", "The magnetic order is undecided, since the lowest states are too close to rank with confidence."]}, "run_times": {"this_property": ["r²SCAN single point (10 atoms, 507 k-points, spin-polarised): 26 s on 4 vCPUs (Intel Xeon).", "NumPy and SciPy, dipolar sum over the spin density: 4 s on 4 vCPUs (Intel Xeon).", "r²SCAN single point with force-theorem magnetic anisotropy, continued from the converged state (10 atoms, 507 k-points, 4,056-point k-mesh for the non-self-consistent bands, spin-polarised): 4.2 min on 4 vCPUs (Intel Xeon).", "Together these used 19 vCPU-minutes."]}}